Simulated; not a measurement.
{"step": "RuCl2(CO)3* + Al* → RuCl(CO)3* + AlCl*", "face": "RuAl(110)", "about": "Part of a network of reactions for the thermal atomic layer deposition of RuAl on itself. The slab was cut from the crystal at rev-vdW-DF2's lattice (a = 2.993 Å), and is 6.3 Å thick, with its lowest 50% of atoms held and Al and Ru outermost. In rev-vdW-DF2 its surface energy is 42% above that of the lowest face that was tried, (100), at chemical potentials midway between those of the film's equilibria with its two neighbouring solids. In rev-vdW-DF2's tests of this slab with Cl, CO and an adatom, a finer k-mesh than the energies' moved an energy of adsorption by up to 0.007 eV (0.4%), a wider cell (where the site was the same) by 0.01 eV (0.6%), and more held layers by 0.05 eV (2.7%), where the percentages are of those energies' mean size. The clean slab has no moment in rev-vdW-DF2, but r²SCAN+rVV10 has a magnetic state that is 1 meV an atom lower, which isn't used.", "method": "Plane-wave PAW DFT in our DFT code. rev-vdW-DF2 made the structures and vibrations, from starts that learned potentials proposed, and r²SCAN+rVV10, optB88-vdW and RPBE are single points on those structures. optB88-vdW is close kin to rev-vdW-DF2, so their agreement shows little, and RPBE has no dispersion, so it binds large fragments too weakly. A star marks what is adsorbed. Each fragment is alone in its cell on a clean face, where a film that grows is crowded and rough. Energies are electronic, with no zero-point energy unless they say so. The slab is Al56Ru56, with its lowest 56 atoms held, in a cell of 1.77 nm² by 25 Å, with a dipole correction. Its k-mesh is 2×2 shifted for structures and 3×3 shifted for energies, which are extrapolated from a Gaussian smearing of 0.2 eV. Each energy had a search for lower electronic states. rev-vdW-DF2's also tested for a magnet, and the other methods have spin only where it found one. Wavenumbers are with the slab held still, so by the reduced mass the stretch of a bond to one of its atoms is too low, by up to about half where that atom is much the lighter. Reactants and products are each at their lowest found, and apart, from runs that aren't among those timed here. For a metal complex that any cycle doses, a whole silane, H2, O2, O3 and N2O, that is only among the forms in which it lands from the gas. Atoms count as bonded within 1.22 times the sum of their covalent radii plus 0.1 Å, and hollows of different stacking aren't told apart.", "search": "The learned potential PET-MAD began 18 scans and 40 guesses with the bonds half made, and refined the lowest, which it also tried at 24 other places. Another learned potential climbed from 32 copies of the lowest tops. DFT tried 3 of the lowest paths, and a lower one may exist. Moves between sites and conformers are taken to be faster than the step. One calculator jumped between all these structures, which is the likely cause of any warning on its trajectory's energy.", "known_errors": ["Against 15 barriers of small molecules on Ru, Rh, Ir and NiAl, derived from measurements (three are those of functionals that match molecular beams, one of them RPBE), the mean absolute error was 0.41 eV (46% of the mean size) in rev-vdW-DF2, 0.50 (55%) in r²SCAN+rVV10, 0.35 (39%) in optB88-vdW and 0.16 (18%) in RPBE. On average rev-vdW-DF2 put the 7 from the gas 0.56 eV (77%) too low, the 5 splittings on the surface 0.29 eV (31%) too low and the 3 recombinations 0.28 eV (22%) too high. In rev-vdW-DF2, 29 differences between them of over 0.2 eV (0.87 on average) were 58% off, and 86% had the right sign. So rev-vdW-DF2 missed our pass mark (0.2 eV and 25%, with differences under 50% off and 85% right in sign). RPBE met it. Trends between faces are barely tested. No measured case had a halogen, a precursor or a large ligand, or was on Mo or a silicide.", "In all 26 whole reactions that were checked against tabulated enthalpies (of metal halides, carbonyls and RuO₄), all four methods put the way from the gaseous precursor to the film too far uphill, by a mean 1.6 to 1.9 eV a molecule (47% to 57% of the mean size). Their spread doesn't show this error, and how it's shared among the steps is unknown.", "A random 162 steps were searched again on PET-MAD alone, about three times as hard and from another seed. In rev-vdW-DF2 its top was over 0.1 eV lower (about 14% of a typical barrier) in 24, and that much higher in 11. Only 10 of the lower ones were converged saddles that lead to the products, and those were at most 0.5 eV lower.", "As a test of the program alone, VASP made r²SCAN+rVV10 single points on the same structures for 1099 steps of smaller fragments without spin. Its barriers differed from our DFT code's by a mean 0.004 eV (0.6% of their mean size), and by at most 0.03."], "outcome": "The top is a saddle that was converged on DFT's forces, with a negative curvature along its mode. DFT relaxations from its two sides gave the structures before and after it. Those could stop at 0.05 eV/Å, so either may be a shelf and no true minimum.", "top_above_the_reactants_eV": {"rev-vdW-DF2": 0.44, "r²SCAN+rVV10": 0.59, "optB88-vdW": 0.38, "RPBE": 0.41, "range": "0.21 eV, 46% of their mean size (0.21 eV without RPBE)"}, "reaction_energy_eV": {"rev-vdW-DF2": -1.09, "r²SCAN+rVV10": -1.22, "optB88-vdW": -1.07, "RPBE": -1.23, "range": "0.16 eV, 14% of their mean size (0.15 eV without RPBE)", "signs": "agree"}, "rates": {"about": "By transition-state theory, at kT/h over the highest in free energy of the top and the two sides, with no tunnelling, diffusion or count of equivalent paths. Where two fragments meet, a constant is per site, and is to be multiplied by both coverages. The adsorbate's atoms vibrate harmonically on a rigid slab, with imaginary modes and those under 50 cm⁻¹ raised to that, which understates the entropy of what is loosely bound.", "°C": [200, 300, 400], "forward": {"rev-vdW-DF2_zero_point_change_to_the_top_eV": -0.01, "rev-vdW-DF2_prefactor_over_the_top_at_300_°C_per_s": "8.1e+12", "log10_rate_constant_per_s": {"rev-vdW-DF2": [8.4, 9.2, 9.8], "r²SCAN+rVV10": [6.7, 7.8, 8.6], "optB88-vdW": [9.0, 9.7, 10.2], "RPBE": [8.7, 9.4, 10.0], "range": [2.3, 1.9, 1.6], "range_without_RPBE": [2.3, 1.9, 1.6]}}, "backward": {"rev-vdW-DF2_zero_point_change_to_the_top_eV": 0.0, "rev-vdW-DF2_prefactor_over_the_top_at_300_°C_per_s": "1.5e+13", "log10_rate_constant_per_s": {"rev-vdW-DF2": [-3.1, -0.3, 1.8], "r²SCAN+rVV10": [-6.2, -2.8, -0.4], "optB88-vdW": [-2.3, 0.5, 2.4], "RPBE": [-4.4, -1.3, 0.9], "range": [3.9, 3.3, 2.8], "range_without_RPBE": [3.9, 3.3, 2.8]}}}, "in_rev-vdW-DF2": {"apart": {"RuCl2(CO)3*": "Ru to 2 Al and 2 Ru; C to 1 Al and 2 Ru (×2); O to 1 Ru (×2); Cl to 2 Ru (×2)", "Al*": "Al to 2 Al and 2 Ru", "AlCl*": "Al to 2 Al and 2 Ru", "RuCl(CO)3*": "Ru to 2 Al and 2 Ru; C to 1 Al and 2 Ru (×3); O to 1 Ru (×2); Cl to 2 Ru"}, "along_the_path": {"before": {"eV_against_the_top_on_the_structures_mesh": -0.07, "parting_Ru1–Cl9_Å": 2.66, "forming_Cl9–Al10_Å": 3.27, "bonded": "Ru to 2 Al and 2 Ru; C to 1 Al and 2 Ru (×2); O to 1 Ru (×2); Cl to 1 Al and 1 Ru; Cl to 2 Ru; Al to 2 Al and 2 Ru"}, "top": {"eV_against_the_top_on_the_structures_mesh": 0.0, "parting_Ru1–Cl9_Å": 2.67, "forming_Cl9–Al10_Å": 2.85, "bonded": "Ru to 2 Al and 2 Ru; C to 1 Al and 2 Ru (×2); O to 1 Ru (×2); Cl to 1 Ru (×2); Al to 2 Al and 2 Ru"}, "after": {"eV_against_the_top_on_the_structures_mesh": -0.83, "parting_Ru1–Cl9_Å": 5.31, "forming_Cl9–Al10_Å": 2.1, "bonded": "Ru to 2 Al and 2 Ru; C to 1 Al and 2 Ru (×2); O to 1 Ru (×2); Cl to 1 Al and 1 Ru; Al to 2 Al and 2 Ru"}}, "at_the_top": {"bonds_to_the_slab_Å": {"Ru1–Al(s)": [2.68, 2.7], "Ru1–Ru(s)": [2.85, 2.88], "C2–Ru(s)": [2.02, 2.39], "C2–Al(s)": [2.37], "O3–Ru(s)": [2.22], "C4–Ru(s)": [2.07, 2.35], "C4–Al(s)": [2.32], "O5–Ru(s)": [2.23], "Cl8–Ru(s)": [2.45], "Cl9–Ru(s)": [2.5], "Al10–Ru(s)": [2.37, 2.52], "Al10–Al(s)": [2.89, 2.89]}, "own_bonds_Å": {"Ru1–C2": 2.03, "C2–O3": 1.24, "Ru1–C4": 2.02, "C4–O5": 1.25, "Ru1–C6": 1.91, "C6–O7": 1.15, "Ru1–Cl8": 2.64, "Ru1–Cl9": 2.67, "Cl9–Al10": 2.85}, "bader_charge_e": -1.26, "bader_charges_e": {"Ru1": 0.36, "C2": 0.36, "O3": -1.07, "C4": 0.31, "O5": -1.06, "C6": 0.96, "O7": -1.09, "Cl8": -0.51, "Cl9": -0.53, "Al10": 1.02}, "work_function_eV": {"clean": 4.91, "with_it": 5.18}, "d_band_centre_of_the_bonded_atoms_when_clean_eV": -0.83, "largest_move_of_a_slab_atom_Å": 0.19, "wavenumbers_cm-1": "80i 47 58 68 100 116 127 131 142 167 169 171 177 203 205 280 286 297 310 371 378 384 392 438 452 499 589 1440 1449 2002", "structure_Å": "Ru1 0.00 0.00 2.05; C2 -0.13 -1.98 1.61; O3 -0.68 -2.95 2.17; C4 -1.92 0.44 1.61; O5 -3.02 0.32 2.19; C6 -0.35 -0.41 3.89; O7 -0.61 -0.70 4.97; Cl8 2.63 0.08 2.30; Cl9 0.35 2.63 2.36; Al10 2.55 4.38 1.92; Al(s) 1.27 0.87 -0.14; Al(s) -1.26 -0.89 -0.17; Ru(s) -1.23 1.71 0.13; Ru(s) 1.18 -1.75 0.09; Ru(s) -1.21 -3.46 0.07; Ru(s) -3.64 0.02 0.08; Ru(s) 3.64 -0.04 0.08; Ru(s) 1.10 3.43 0.10; Al(s) 3.67 2.58 -0.05; Al(s) 1.23 6.05 -0.03; Ru(s) 3.70 5.20 0.02"}}, "notes": ["Whatever has over nine atoms other than H is in a wider cell than the rest. Each energy is taken against its own cell's clean slab."], "run_times": ["a search for a fragment's poses with the learned potential PET-MAD (121 atoms): 1,411 s on 16 vCPUs (AMD EPYC).", "a search for a step's saddles with the learned potential PET-MAD (122 atoms): 2,117 s on 16 vCPUs (AMD EPYC).", "rev-vdW-DF2 search for a saddle and its ends in our DFT code, with the learned potential PET-MAD choosing the steps, 2 runs (122 atoms): 587 to 1,753 s each on 16 vCPUs (AMD EPYC).", "rev-vdW-DF2 relaxation of a slab in our DFT code (112 atoms): 59 s on 16 vCPUs (Intel Xeon).", "rev-vdW-DF2 single point on a slab in our DFT code, with a search for lower electronic states, 3 runs (112 to 122 atoms): 43 to 1,091 s each on 16 vCPUs (AMD EPYC, Intel Xeon).", "r²SCAN+rVV10 single point on a slab in our DFT code, with a search for lower electronic states, 2 runs (112 to 122 atoms): 177 to 359 s each on 16 vCPUs (AMD EPYC, Intel Xeon).", "optB88-vdW single point on a slab in our DFT code, with a search for lower electronic states, 2 runs (112 to 122 atoms): 121 to 302 s each on 16 vCPUs (Intel Xeon).", "RPBE single point on a slab in our DFT code, with a search for lower electronic states, 2 runs (112 to 122 atoms): 69 to 132 s each on 16 vCPUs (AMD EPYC, Intel Xeon).", "searches for saddles and their ends with a learned potential, and not DFT (122 atoms): 30 s on one shared H100.", "rev-vdW-DF2 force constants of an adsorbate by finite differences in our DFT code, 2 runs (122 atoms): 774 to 815 s each on 16 vCPUs (AMD EPYC)."]}